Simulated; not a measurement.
{"material": "amorphous Si₉₄Zr₆ oxynitride with 93% N", "family": "silicate glasses and oxynitrides", "design": {"base": "Si", "second": "Zr", "second_percent": 6, "third": null, "third_percent": 0, "fourth": null, "fourth_percent": 0, "nitrogen": 93}, "nominal_atomic_percent": {"N": 53.68, "O": 4.04, "Si": 39.74, "Zr": 2.54}, "method": "One cell of this glass, which learned potentials quenched from the melt and DFT then relaxed. One cell's values scatter about the glass's. Springs kept the hot anions from pairing. So fast a quench leaves more disorder than a real glass has, and the composition may really crystallise or unmix. VASP then calculated the cells in r²SCAN+rVV10 at one k-point, without spin. A cell counts as relaxed if no force is over 0.15 eV/Å. A learned potential proposes how the ions follow a strain or a field, and directions in which it slides are pinned. That can leave one cell's modulus a fifth too high. The moduli are Voigt's averages, an upper bound. Neighbours are counted within 1.32 times the cation's usual distance to its three nearest anions, and their means are over the cations. The mean bond length averages each kind of bond's median. The formation energy is from the elements' crystals and molecules, whose runs had their own cutoff and k-meshes, with no correction. The electrons' responses are plain r²SCAN's. The spectrum is of independent electrons on a finer mesh, with the empty bands raised by HSE06's shift. Tauc's line is fitted where α is 30,000 to 200,000 per cm, and no gap is given where it ends well below the cells' lowest transitions. The index is at 633 nm, from ε∞ in a finite field, with that spectrum's dispersion.", "check_against_measurements": {"summary": "Against measurements on dense films and bulk glasses of oxides and oxynitrides, this method's mean error, and its root-mean-square error in a change, were: density 1% low and 5% (45 cases); Young's modulus 18% low and 21% (29 cases); index 1% high and 3% (34 cases); dielectric constant κ 3% low and 37% (76 cases); Tauc gap 13% low and 23% (31 cases, and 1 with no value). Over amorphous materials of all sorts, they were 1% high and 2% for 50 bond lengths, and 1% high and 13% for 53 coordination numbers. No formation energy or thermal conductivity was compared.", "properties": {"density": {"bar": "met", "least_change_taken_as_resolved": "12%"}, "Young's modulus": {"bar": "missed, with an error in a change of 21% (23% among films), against a bar of 11% and 64% for predicting no change", "least_change_taken_as_resolved": "26%"}, "refractive index": {"bar": "missed, with an error in a change of 4.1% among films, against a bar of 3.5% and 19% for predicting no change", "least_change_taken_as_resolved": "7%"}, "dielectric constant κ": {"bar": "missed, with an error in a change of 37% (45% among films), against a bar of 15% and 90% for predicting no change", "least_change_taken_as_resolved": "45%"}, "Tauc gap": {"bar": "missed, with an error in a change of 23%, against a bar of 9% and 39% for predicting no change", "least_change_taken_as_resolved": "26%"}, "mean bond length": {"bar": "missed, with an error in a change of 2.7% among films, against a bar of 2% and 22% for predicting no change", "least_change_taken_as_resolved": "4%"}, "mean coordination number": {"bar": "missed, with an error in a change of 13% (15% among films), against a bar of 10% and 69% for predicting no change", "least_change_taken_as_resolved": "17%"}}}, "atoms_in_the_cell": {"N": 56, "O": 4, "Si": 41, "Zr": 3}, "density_g_per_cm3": 3.196, "youngs_modulus_gpa": 213.895, "mean_coordination": 4.227, "mean_bond_length_angstrom": 1.8, "formation_energy_ev_per_atom": -1.191, "static_dielectric_constant": 9.508, "refractive_index": 2.078, "tauc_gap_ev": 3.621, "bulk_modulus_gpa": 140.347, "shear_modulus_gpa": 85.833, "electronic_dielectric_constant": 4.166, "hse06_gap_between_levels_at_gamma_ev": 2.791, "failures": [], "structure_from_the_learned_potential": {"cubic_cell_side_angstrom": 10.587, "positions_angstrom": {"N": [[9.632, 1.635, 4.821], [7.98, 8.406, 2.148], [6.661, 5.93, 2.821], [1.163, 3.561, 5.732], [0.0, 9.525, 3.419], [4.378, 10.583, 5.357], [4.554, 2.703, 6.242], [2.185, 0.119, 7.496], [4.056, 8.876, 0.737], [6.998, 5.11, 8.52], [4.316, 5.21, 7.643], [5.729, 4.82, 5.135], [5.062, 7.582, 5.104], [9.466, 4.055, 8.964], [5.044, 3.012, 8.997], [7.377, 2.857, 7.007], [2.105, 9.526, 10.145], [6.561, 1.635, 4.599], [8.801, 4.895, 6.326], [1.719, 0.453, 4.692], [3.039, 4.27, 10.56], [8.624, 10.267, 8.15], [9.636, 6.758, 2.711], [8.346, 1.827, 10.25], [9.822, 8.896, 0.476], [6.081, 1.484, 1.554], [7.721, 4.61, 0.571], [10.484, 3.645, 0.657], [3.822, 6.483, 1.953], [2.467, 8.64, 6.134], [3.954, 1.93, 3.374], [3.123, 8.408, 3.655], [0.262, 0.591, 9.708], [1.42, 5.603, 7.776], [5.341, 5.754, 10.247], [2.048, 2.604, 8.836], [5.082, 3.922, 1.705], [6.234, 0.669, 7.716], [1.107, 2.444, 3.069], [6.478, 8.544, 7.527], [3.629, 1.514, 0.447], [5.564, 9.182, 3.018], [7.165, 9.591, 4.955], [1.341, 5.256, 2.483], [1.251, 7.976, 2.013], [2.972, 5.874, 5.726], [9.943, 4.161, 3.606], [2.334, 10.586, 2.184], [3.183, 7.766, 8.49], [0.446, 8.733, 8.379], [7.702, 6.943, 4.836], [8.969, 7.805, 6.765], [7.569, 3.302, 2.911], [7.111, 9.885, 10.305], [8.03, 0.377, 2.358], [0.25, 6.294, 5.173]], "O": [[7.778, 7.239, 10.247], [10.027, 10.061, 6.043], [10.183, 1.709, 7.717], [2.089, 6.699, 0.02]], "Si": [[10.152, 8.352, 2.14], [4.375, 4.477, 6.092], [7.39, 8.243, 6.186], [2.329, 1.32, 3.277], [1.283, 5.151, 6.104], [8.014, 6.932, 3.022], [7.109, 1.714, 2.949], [8.954, 3.535, 10.512], [0.459, 3.749, 2.202], [4.609, 2.253, 1.745], [4.296, 8.188, 2.287], [2.08, 8.956, 7.814], [5.365, 9.309, 4.737], [7.08, 5.799, 10.088], [4.84, 1.642, 4.872], [7.243, 9.624, 3.078], [3.099, 10.432, 0.684], [3.298, 7.517, 5.116], [6.871, 9.875, 8.45], [2.085, 6.551, 1.701], [9.362, 1.05, 9.046], [6.736, 4.387, 1.965], [2.993, 8.045, 10.179], [1.164, 1.272, 8.327], [9.751, 9.132, 7.388], [8.113, 8.635, 0.382], [5.357, 4.718, 8.856], [2.739, 10.352, 5.887], [6.061, 6.303, 4.471], [5.733, 2.246, 7.592], [2.984, 6.249, 7.649], [0.072, 5.71, 3.566], [0.206, 2.937, 4.539], [9.254, 6.42, 5.859], [8.263, 4.221, 7.781], [4.253, 5.15, 0.849], [7.343, 0.764, 0.653], [10.554, 0.158, 4.633], [3.462, 2.758, 9.797], [0.418, 9.52, 9.961], [1.716, 9.234, 3.045]], "Zr": [[1.061, 4.338, 9.488], [7.626, 3.767, 4.944], [8.063, 0.896, 6.217]]}}, "structure_relaxed_by_dft": {"cubic_cell_side_angstrom": 10.571, "positions_angstrom": {"N": [[9.596, 1.649, 4.839], [7.988, 8.398, 2.147], [6.637, 5.93, 2.798], [1.185, 3.558, 5.725], [0.001, 9.521, 3.421], [4.376, 0.0, 5.347], [4.559, 2.69, 6.238], [2.176, 0.131, 7.488], [4.055, 8.864, 0.73], [6.993, 5.106, 8.501], [4.313, 5.197, 7.63], [5.745, 4.783, 5.121], [5.062, 7.561, 5.099], [9.458, 4.046, 8.944], [5.044, 3.009, 8.987], [7.367, 2.852, 6.999], [2.108, 9.512, 10.125], [6.559, 1.626, 4.591], [8.786, 4.891, 6.31], [1.712, 0.466, 4.696], [3.041, 4.276, 10.537], [8.614, 10.23, 8.162], [9.617, 6.739, 2.713], [8.32, 1.82, 10.233], [9.809, 8.893, 0.477], [6.056, 1.467, 1.549], [7.721, 4.608, 0.566], [10.466, 3.636, 0.653], [3.799, 6.481, 1.934], [2.465, 8.638, 6.127], [3.942, 1.936, 3.37], [3.119, 8.396, 3.65], [0.266, 0.602, 9.692], [1.422, 5.61, 7.761], [5.344, 5.759, 10.234], [2.026, 2.641, 8.823], [5.08, 3.918, 1.695], [6.243, 0.668, 7.722], [1.081, 2.423, 3.07], [6.459, 8.545, 7.487], [3.608, 1.523, 0.445], [5.558, 9.154, 3.008], [7.16, 9.563, 4.934], [1.321, 5.232, 2.468], [1.229, 7.947, 2.023], [2.978, 5.863, 5.708], [9.915, 4.153, 3.618], [2.333, 10.563, 2.183], [3.194, 7.76, 8.471], [0.452, 8.715, 8.372], [7.691, 6.933, 4.82], [8.94, 7.789, 6.763], [7.555, 3.292, 2.9], [7.082, 9.856, 10.299], [8.018, 0.379, 2.351], [0.258, 6.294, 5.166]], "O": [[7.793, 7.225, 10.223], [9.992, 10.042, 6.037], [10.15, 1.703, 7.694], [2.063, 6.692, 0.003]], "Si": [[10.113, 8.341, 2.148], [4.384, 4.46, 6.078], [7.376, 8.23, 6.156], [2.322, 1.314, 3.27], [1.292, 5.152, 6.093], [7.998, 6.912, 3.012], [7.085, 1.709, 2.94], [8.941, 3.524, 10.491], [0.434, 3.727, 2.205], [4.593, 2.257, 1.741], [4.287, 8.174, 2.278], [2.083, 8.953, 7.807], [5.35, 9.287, 4.731], [7.082, 5.789, 10.063], [4.84, 1.643, 4.864], [7.228, 9.613, 3.071], [3.096, 10.418, 0.682], [3.293, 7.511, 5.11], [6.86, 9.847, 8.455], [2.063, 6.529, 1.692], [9.342, 1.047, 9.043], [6.731, 4.381, 1.955], [3.0, 8.032, 10.152], [1.156, 1.299, 8.31], [9.737, 9.107, 7.387], [8.107, 8.623, 0.379], [5.354, 4.717, 8.845], [2.74, 10.349, 5.885], [6.051, 6.272, 4.461], [5.733, 2.241, 7.583], [2.995, 6.245, 7.633], [0.074, 5.701, 3.567], [0.207, 2.931, 4.55], [9.244, 6.414, 5.852], [8.249, 4.211, 7.761], [4.253, 5.149, 0.848], [7.323, 0.755, 0.652], [10.531, 0.172, 4.634], [3.45, 2.77, 9.776], [0.422, 9.515, 9.947], [1.707, 9.213, 3.039]], "Zr": [[1.058, 4.392, 9.49], [7.673, 3.719, 4.935], [8.041, 0.853, 6.236]]}}, "run_times": ["melt and quench on the learned potential PET-MAD-S 1.6 (with VASP's single points, to correct its pressure), 6 runs (97 to 104 atoms): 5,161 to 7,107 s each on 4 vCPUs (AMD EPYC).", "r²SCAN+rVV10 relaxation in VASP, 6 runs (97 to 104 atoms): 237 to 510 s each on 16 vCPUs (AMD EPYC).", "r²SCAN response to a field in VASP, 4 runs (97 to 104 atoms): 763 to 1,307 s each on 16 vCPUs (AMD EPYC).", "r²SCAN+rVV10 force constants in VASP, 4 runs (97 to 104 atoms): 330 to 539 s each on 16 vCPUs (AMD EPYC, Intel Xeon).", "r²SCAN+rVV10 elastic constants in VASP, 6 runs (97 to 104 atoms): 419 to 921 s each on 16 vCPUs (AMD EPYC, Intel Xeon).", "HSE06 levels in VASP, 4 runs (97 to 104 atoms): 95 to 132 s each on 16 vCPUs (AMD EPYC).", "r²SCAN optical spectrum in VASP, 4 runs (97 to 104 atoms): 256 to 521 s each on 16 vCPUs (AMD EPYC, Intel Xeon)."]}